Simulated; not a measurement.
{"formula": "CaMn3(CO3)4", "space_group": "R32", "property": "lattice thermal conductivity", "of": {"temperature_K": 300}, "method": {"name": "harmonic phonons by finite displacements in r²SCAN+U", "program": "Our DFT code for the forces and phonopy 4.13 for the interpolation, with our own scripts for the force constants and sums", "known_error": "In our tests of r²SCAN, 11 of 136 crystals with a measured structure had an imaginary mode, and in 7 crystals whose lowest mode was at 20i to 73i cm⁻¹, VASP's lay within 9 cm⁻¹ of it."}, "notes": ["Its magnetic state has less symmetry than its space group, as has any distortion that comes with it, which can split modes, and where it makes two kinds of one named point, the softer is listed.", "Wavevectors q are in the reciprocal axes of the conventional cell. After ≡ comes the shortest equivalent one.", "The remaining notes are on the crystal's structure and ground state.", "In our tests on oxides of divalent Mn or Ni, the gap in r²SCAN with a U was mostly too narrow, by up to 1.8 eV.", "r²SCAN+U can choose the wrong magnetic order, or give one to a crystal that really has none."], "values": {"conductivity_W_per_m_K": null}, "structure": {"cell": {"a": 9.734, "c": 8.09}, "sites": [["Ca", "3a", 0, 0, 0], ["Mn", "9d", 0.534, 0, 0], ["C", "3b", 0, 0, 0.5], ["C", "9e", 0.4629, 0, 0.5], ["O", "9e", 0.5949, 0, 0.5], ["O", "9e", 0.868, 0, 0.5], ["O", "18f", -0.0008, 0.2003, 0.8244]], "relaxed_in": "r²SCAN+U (U = 1.7 eV on Mn)", "starting_structure": "a calculated one from the Alexandria database"}, "ground_state": {"method": "r²SCAN+U", "program": "our DFT code", "energy_above_hull_meV_per_atom": 15, "magnetic_order": "antiferromagnetic"}, "notes_on_the_results": {"notes": ["No conductivity was calculated, since the Boltzmann equation needs every phonon to be real.", "There are imaginary modes at 3 of the 6 wavevectors that were calculated. The lowest calculated mode is 56i cm⁻¹ at q = (0, 1/2, 1) ≡ (1/2, 1/2, 0). It has 85% of its kinetic energy on O. O moves furthest. So the crystal would distort at 0 K, unless zero-point motion prevents it. Heat can make such a structure stable, which harmonic phonons can't show."]}, "run_times": {"this_property": ["Our DFT code, r²SCAN+U single point, 282 runs (spin-polarised): from 16 s (40 atoms, 32 k-points) to 73 s (80 atoms, 16 k-points) on 16 vCPUs (AMD EPYC), summing to 2.6 h.", "Our DFT code, PBEsol+U single point (40 atoms, 20 k-points, spin-polarised): 23 s on 4 vCPUs (AMD EPYC).", "Our DFT code, PBEsol+U single point (40 atoms, 108 k-points, spin-polarised): 38 s on 16 vCPUs (AMD EPYC).", "Our DFT code, PBEsol+U relaxation (40 atoms, 20 k-points, spin-polarised, 5 steps): 20 s on 16 vCPUs (AMD EPYC).", "Our DFT code, PBEsol+U single point with band energies, 3 runs (40 atoms, 108 k-points, spin-polarised): from 72 s (bands at 20 k-points) to 1.7 min (bands at 79 k-points) on 16 vCPUs (AMD EPYC), summing to 4.3 min.", "Our DFT code, PBEsol+U DFPT permittivity and Born charges with their ground state (40 atoms, 20 k-points, further k-points of its own for the field's response, spin-polarised): 96 s on 16 vCPUs (AMD EPYC).", "phonopy, phonon spectrum and thermal properties from given force constants (20 atoms): 6 s on 4 vCPUs (AMD EPYC).", "phonopy, phonon density of states from given force constants (20 atoms): 4 s on 4 vCPUs (AMD EPYC).", "Together these used 43 vCPU-hours."]}}